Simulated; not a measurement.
{"formula": "BaC2O2N2", "space_group": "R-3c", "property": "spin–orbit splittings at the band edges", "method": {"name": "r²SCAN with spin–orbit coupling", "program": "dft", "known_error": "In our tests on 11 semiconductors with no atom heavier than tellurium, r²SCAN's split-off energies were typically 5% under the measured ones (in Carrier and Wei, arXiv:cond-mat/0403409), while its gaps are usually too narrow, and its spin splittings have had only one test against measurement (Sakano et al., arXiv:1205.3005)."}, "notes": ["The bands, and so the gap, were made self-consistent with spin–orbit coupling, with no atom moved.", "The crystal has an inversion, which with time reversal keeps every level twofold, so no band's spins are split.", "Coordinates of k are in the reciprocal axes of the conventional cell.", "The remaining notes are on the crystal's structure and ground state.", "The gap in r²SCAN is typically 20 to 30% too narrow, by our tests."], "structure": {"cell": {"a": 7.101, "c": 40.674}, "sites": [["Ba", "6a", 0, 0, 0.25], ["Ba", "12c", 0, 0, 0.1498], ["C", "36f", 0.038, 0.2023, 0.4621], ["O", "36f", 0.0068, 0.2685, 0.703], ["N", "36f", 0.0391, 0.2107, 0.5385]], "relaxed_in": "r²SCAN", "starting_structure": "a calculated one from the Materials Project"}, "values": {"r²SCAN_gap_without_the_coupling_eV": 5.07, "r²SCAN_gap_with_the_coupling_eV": 5.07, "valence_top_at": "near k = (0.28, 0.28, 0)", "conduction_bottom_at": "zone-boundary point k = (0, 0.5, 1)", "valence_spin_splitting_meV": 0, "valence_spin_splitting_coefficient_α_eV_Å": 0, "conduction_spin_splitting_meV": 0, "conduction_spin_splitting_coefficient_α_eV_Å": 0}, "ground_state": {"method": "r²SCAN", "program": "dft", "energy_above_hull_meV_per_atom": 0, "magnetic_order": "none"}, "notes_on_the_results": {"notes": ["Without the coupling, neither edge is a threefold level that lies clear of the other bands, so no split-off energy is given.", "The remaining notes are on the crystal's structure and ground state.", "An estimate puts this formula's other structure higher. It rests on a stored DFT result in the DFT code's r²SCAN+rVV10, shifted by a fit to the scale of the DFT code's r²SCAN. Only the shift depends on a structure that a learned potential relaxed."]}, "run_times": {"this_property": ["r²SCAN+SOC single point with band energies (42 atoms, 25 k-points, with a search for the band edges over many further k-points): 29 s on 16 vCPUs (AMD EPYC)."]}}